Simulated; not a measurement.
{"title": "On GaF₃(01-12) at its fivefold site, one Ga atom takes 2 py", "sort": "ligand addition", "process": "A model of a step in thermal atomic layer etching. Materials and reagents are varied systematically, so this pair needn't be a known or workable etch.", "surface": "GaF₃(01-12) at its fivefold site. The reacting atom is one of the top Ga atoms, chosen for its low coordination. It starts with 5 F as neighbours, of which no F is terminal.", "notation": "Each energy is that of its equation's right side less the left, so it's negative where energy is released. What isn't in square brackets is a gas. py is pyridine.", "series": [{"series": "On fluorides and fluorinated surfaces, a metal atom takes 2 py", "what_changes": "the surface", "here": "GaF₃(01-12) at its fivefold site"}, {"series": "On surfaces of GaF₃, a metal atom takes 2 py", "what_changes": "the face or the site", "here": "GaF₃(01-12) at its fivefold site"}, {"series": "On the fivefold site of the (01-12) face of a trifluoride of corner-sharing octahedra, a metal atom takes 2 py", "what_changes": "the compound", "here": "GaF₃"}, {"series": "On GaF₃(01-12) at its fivefold site, one Ga atom takes 2 of a neutral base", "what_changes": "the ligand", "here": "py"}, {"series": "On GaF₃(01-12) at its fivefold site, one Ga atom takes one py after another", "what_changes": "their number", "here": 2}], "method": {"slab": "The slab was cut from the crystal, at r²SCAN+rVV10's lattice, as a stoichiometric and nonpolar one whose ending the learned potential PET-MAD chose. Both its sides were relaxed in r²SCAN+rVV10 before its lowest atoms were held. For this record DFT relaxed all but the 56 held atoms of the slab's 192 (Ga₄₈F₁₄₄), in a periodic cell of 14.21 by 14.21 Å at 86° (2.01 nm²) that is 30 Å high.", "dft": "Plane-wave PAW DFT in our DFT code, with a cutoff of 570 eV (around which the plane waves fade out), the Γ point alone, Gaussian smearing of 0.02 eV and a dipole correction. Each gas is one molecule in a box, at the same cutoff. Structures were converged on r²SCAN+rVV10's own forces, to 0.03 eV/Å unless a doubt says otherwise, by our optimiser, in which a learned potential only chooses the next point. Each energy is then a single point with a search for lower electronic states, magnetic ones included. The values in HSE06-D3(BJ), rev-vdW-DF2, RPBE and ωB97M-V are such single points on r²SCAN+rVV10's structures, and not those methods' own minima or saddles. RPBE has no dispersion term, so can put a state that dispersion binds, as it does a large adsorbed molecule, far too high.", "search": "Each changed surface was searched with the potential PET-MAD-S 1.6, learned from r²SCAN without spin, with D3(BJ) added, in 144 to 528 relaxations from random starts, short hot dynamics, ligands placed anew and hops of anions. Only forms in which every ligand is whole and bonded to the reacting atom, and no other metal atom has moved by over 1.6 Å, were counted. Those counts include a deeper search, from new starts and with more moves of anions, for the surface with 2 py on its Ga atom and the surface without its Ga atom and 3 F. The vacancy was also searched without the limit on moves. More starts were then made from these states' forms and their relatives' (with other ligands, or more or fewer, on this slab or a like one), and most were first relaxed and ranked with a second learned potential. Such a start led DFT to the given form of [the surface without its Ga atom and 3 F, with its other metal atoms free to change sites]. This record's counts and times leave out that ranking, and the starts that weren't kept. Molecules' shapes and spins were searched with the learned potential OrbMol-v2. DFT relaxed the lowest one or few of each, and its own lowest is given. A lower form may exist.", "crystal": "The bulk crystal is GaF₃ in the space group R-3c, relaxed in r²SCAN+rVV10, with a 5×5×5 mesh of k-points."}, "known_errors": ["This sort of step hasn't been checked against measurements on surfaces.", "A search with twice the effort and another seed led DFT to a form of one of the changed surfaces over 0.1 eV lower in 11 of 46 repeated cases (by up to 1.33 eV). Those repeats were made without any deeper search. On halides, slabs with 1.5 to 2.1 times the atoms changed 12 cases' energies by 0.076 eV on average (2.1% of their mean size), and by at most 0.22. VASP, on the same structures and where it found the same total moments, changed 26 cases' energies by 0.035 eV on average (1.3% of their mean size), and by at most 0.18. A finer k-mesh changed 24 cases' energies by 0.007 eV on average (0.2% of their mean size), and by at most 0.08.", "With two or more ligands on the atom, one search alone can miss a far lower form. ", "Molecules and crystals passed our check of the changes between like cases, against measured or tabulated enthalpies, which include the vibrations that these energies lack. r²SCAN+rVV10's mean errors, with their shares of the enthalpies' mean size, were 0.17 eV (5%) for 19 sublimations of halides, 0.10 eV (9%) for 13 gaseous dimers and adducts, 0.31 eV (33%) for 9 gas reactions that each exchange two to four F for Cl (half of it from InF₃ alone) and 0.33 eV (35%) for 4 reactions that form gaseous acetylacetonates. In the first two groups its values mostly lie above the enthalpies. On r²SCAN+rVV10's structures the four shares were 4, 8, 50 and 52% in HSE06-D3(BJ); 11, 10, 39 and 46% in rev-vdW-DF2; 43, 42, 41 and 53% in RPBE; 4, 5, 35 and 24% in ωB97M-V.", "Energies are electronic ones, extrapolated to no smearing, with no zero-point, thermal or entropy terms and no spin–orbit coupling. They hold for this slab and coverage, and the slab's size wasn't varied for this case.", "These are differences between minima. No barrier was calculated, nor any decomposition of the ligands, and each gas is the one written molecule, though some would condense or form larger ones."], "values": [{"quantity": "energy to take up the last ligand", "definition": "[the surface with 1 py on its Ga atom] + pyridine → [the surface with 2 py on its Ga atom]", "eV": {"r²SCAN+rVV10": 0.23, "HSE06-D3(BJ)": 0.22, "rev-vdW-DF2": 0.11, "RPBE": 0.68, "ωB97M-V": 0.21}, "agreement": "The 4 methods with dispersion agree on the sign, and span 0.12 eV, or 52% of r²SCAN+rVV10's value. RPBE, without dispersion, has the same sign as r²SCAN+rVV10."}, {"quantity": "energy for the atom to leave with its ligands", "definition": "[the surface with 2 py on its Ga atom] → [the surface without its Ga atom and 3 F] + GaF₃(py)₂", "eV": {"r²SCAN+rVV10": 4.02, "HSE06-D3(BJ)": 3.56, "rev-vdW-DF2": 3.19, "RPBE": 0.9, "ωB97M-V": 3.92}, "agreement": "The 4 methods with dispersion agree on the sign, and span 0.83 eV, or 21% of r²SCAN+rVV10's value. RPBE, without dispersion, has the same sign as r²SCAN+rVV10."}, {"quantity": "energy for the atom to leave as its plain halide", "definition": "[the starting surface] → [the surface without its Ga atom and 3 F] + GaF₃", "eV": {"r²SCAN+rVV10": 4.76, "HSE06-D3(BJ)": 4.23, "rev-vdW-DF2": 3.73, "RPBE": 2.28, "ωB97M-V": 4.55}, "agreement": "The 4 methods with dispersion agree on the sign, and span 1.03 eV, or 22% of r²SCAN+rVV10's value. RPBE, without dispersion, has the same sign as r²SCAN+rVV10."}, {"quantity": "energy of the whole removal from this site", "definition": "[the starting surface] + 2 pyridine → [the surface without its Ga atom and 3 F] + GaF₃(py)₂", "eV": {"r²SCAN+rVV10": 1.96, "HSE06-D3(BJ)": 1.65, "rev-vdW-DF2": 1.28, "RPBE": 0.55, "ωB97M-V": 1.88}, "agreement": "The 4 methods with dispersion agree on the sign, and span 0.68 eV, or 35% of r²SCAN+rVV10's value. RPBE, without dispersion, has the same sign as r²SCAN+rVV10."}, {"quantity": "energy of the vacancy's healing", "definition": "[the surface without its Ga atom and 3 F] → [the surface without its Ga atom and 3 F, with its other metal atoms free to change sites]", "eV": {"r²SCAN+rVV10": -1.06, "HSE06-D3(BJ)": -1.05, "rev-vdW-DF2": -1.06, "RPBE": -1.36, "ωB97M-V": -1.1}, "agreement": "The 4 methods with dispersion agree on the sign, and span 0.05 eV, or 5% of r²SCAN+rVV10's value. RPBE, without dispersion, has the same sign as r²SCAN+rVV10."}, {"quantity": "energy of the whole removal from the bulk crystal", "definition": "[one Ga atom's share of the bulk crystal] + 2 pyridine → GaF₃(py)₂", "eV": {"r²SCAN+rVV10": 0.13, "HSE06-D3(BJ)": -0.05, "rev-vdW-DF2": -0.24, "RPBE": -0.59, "ωB97M-V": 0.09}, "agreement": "The 4 methods with dispersion disagree on the sign, and span 0.37 eV, at least twice the size of r²SCAN+rVV10's value. RPBE, without dispersion, has the opposite sign to r²SCAN+rVV10."}], "notes": ["In the search for the surface with 2 py on its Ga atom, the learned potential met a form 2.28 eV below its own lowest, in which a ligand was no longer bonded to the reacting atom, and which DFT didn't calculate. That form was passed over, so the state may be metastable.", "In r²SCAN+rVV10 the last py's uptake costs energy. Only forms that hold it on this Ga atom were counted, so that state may be a forced one, whose energy includes the cost of opening the site, or a lower form was missed. The bonds that tie the atom to the surface fall from 5 to 4.", "The energies of leaving and removal are to the vacancy at the atom's own site. Adding the energy of healing gives them once its neighbours have moved."], "states": {"about": "All of these are r²SCAN+rVV10's, unless a key names another method. An atom's number is its place in the cell, and a bonded neighbour is any atom within about 1.3 times the sum of the covalent radii. A slab's gap and edges are those of the whole thin slab at its k-points, surface states and underside included, so they aren't the material's own. Where a molecule has no bound empty level, its LUMO is a state of its box. The dipole is the whole cell's, and is positive where its positive end is on top. Numbers differ from state to state. Positions are those of the reacting atom, its ligands and their bonded neighbours, or of the atoms around a vacancy, with the vacuum along +z.", "each": [{"state": "the starting surface", "formula": "Ga₄₈F₁₄₄", "bonded_neighbours_Å": {"Ga44": "F173 1.83, F96 1.84, F172 1.84, F171 1.85, F175 1.85"}, "bonds_that_tie_it_to_the_surface_Å": {"Ga44": [1.83, 1.84, 1.84, 1.85, 1.85]}, "bader_charges_e": {"Ga44": 2.23}, "gap_eV": {"r²SCAN+rVV10": 4.49, "HSE06-D3(BJ)": 6.03}, "band_edges_from_the_vacuum_eV": {"r²SCAN+rVV10": {"highest_filled": -10.25, "lowest_empty": -5.76}, "HSE06-D3(BJ)": {"highest_filled": -11.43, "lowest_empty": -5.4}}, "dipole_e_Å": 0.0, "positions_Å": "Ga44 1.17 7.77 14.68; F96 -0.48 7.32 15.37; F171 2.97 8.10 14.45; F172 1.01 9.45 15.44; F173 0.60 8.18 12.99; F175 1.55 5.98 14.48"}, {"state": "the surface with 1 py on its Ga atom", "formula": "Ga₄₈C₅H₅NF₁₄₄", "other_starts_relaxed_by_dft_lie_higher_by_eV": [0.16, 0.16, 0.36], "bonded_neighbours_Å": {"Ga44": "F96 1.89, F172 1.89, F171 1.89, F175 1.90, F173 1.95, N193 2.00"}, "bonds_that_tie_it_to_the_surface_Å": {"Ga44": [1.89, 1.89, 1.89, 1.9, 1.95]}, "ligands'_bonds_to_metal_atoms_Å": ["py: N193–Ga44 2.00"], "rise_from_its_starting_place_Å": 0.33, "bader_charges_e": {"Ga44": 2.17, "N193": -1.37, "sum over the ligands": 0.23}, "gap_eV": {"r²SCAN+rVV10": 3.11, "HSE06-D3(BJ)": 3.92}, "dipole_e_Å": 1.24}, {"state": "the surface with 2 py on its Ga atom", "formula": "Ga₄₈C₁₀H₁₀N₂F₁₄₄", "other_starts_relaxed_by_dft_lie_higher_by_eV": [0.23, 0.29], "bonded_neighbours_Å": {"Ga44": "F96 1.88, F171 1.88, F172 1.96, F175 2.03, N193 2.06, N204 2.09"}, "bonds_that_tie_it_to_the_surface_Å": {"Ga44": [1.88, 1.88, 1.96, 2.03]}, "ligands'_bonds_to_metal_atoms_Å": ["py: N193–Ga44 2.06", "py: N204–Ga44 2.09"], "rise_from_its_starting_place_Å": 1.28, "bader_charges_e": {"Ga44": 2.11, "N193": -1.36, "N204": -1.36, "sum over the ligands": 0.37}, "gap_eV": {"r²SCAN+rVV10": 3.57, "HSE06-D3(BJ)": 4.38}, "band_edges_from_the_vacuum_eV": {"r²SCAN+rVV10": {"highest_filled": -7.21, "lowest_empty": -3.64}, "HSE06-D3(BJ)": {"highest_filled": -7.64, "lowest_empty": -3.25}}, "dipole_e_Å": 2.47, "positions_Å": "Ga44 1.30 7.73 15.97; F96 -0.52 7.38 15.69; F171 2.99 8.03 15.20; F172 0.93 9.44 15.09; F175 1.46 6.05 14.84; N193 1.58 6.48 17.59; C194 0.48 6.23 18.32; C195 0.53 5.54 19.51; C196 1.76 5.08 19.96; C197 2.89 5.35 19.21; C198 2.77 6.06 18.03; H199 -0.46 6.58 17.91; H200 -0.38 5.36 20.06; H201 1.83 4.53 20.89; H202 3.88 5.02 19.53; H203 3.63 6.32 17.45; N204 1.17 9.08 17.56; C205 -0.03 9.50 17.99; C206 -0.15 10.37 19.06; C207 1.01 10.83 19.68; C208 2.24 10.39 19.22; C209 2.29 9.51 18.16; H210 -0.90 9.12 17.48; H211 -1.13 10.69 19.38; H212 0.94 11.52 20.51; H213 3.16 10.73 19.67; H214 3.23 9.13 17.77"}, {"state": "pyridine", "formula": "C₅H₅N", "bader_charges_e": {"N1": -1.24}}, {"state": "the surface without its Ga atom and 3 F", "formula": "Ga₄₇F₁₄₁", "other_starts_relaxed_by_dft_lie_higher_by_eV": [0.08, 0.1, 0.12, 0.19], "bonded_neighbours_Å": {"F170": "Ga40 1.77", "F172": "Ga44 1.72", "F95": "Ga15 1.73", "Ga47": "F180 1.72, F158 1.84, F173 1.89, F166 1.92, F76 1.93", "Ga44": "F172 1.72, F168 1.85, F169 1.89, F98 1.91, F171 1.92", "Ga45": "F179 1.72, F140 1.83, F127 1.86, F148 1.94, F167 1.97", "Ga31": "F174 1.86, F138 1.87, F141 1.90, F139 1.91, F137 1.92, F140 1.94"}, "gap_eV": {"r²SCAN+rVV10": 4.33, "HSE06-D3(BJ)": 5.87}, "dipole_e_Å": 0.64, "positions_Å": "Ga31 8.52 7.81 14.83; Ga44 1.09 4.17 14.93; Ga45 5.00 7.67 15.12; Ga47 1.45 11.27 14.92; F95 12.64 7.85 16.36; F170 0.66 8.26 12.97; F172 1.39 5.84 15.25"}, {"state": "GaF₃(py)₂", "formula": "GaC₁₀H₁₀N₂F₃", "bonded_neighbours_Å": {"Ga1": "F4 1.78, F3 1.79, F2 1.79, N5 2.11, N16 2.11"}, "bader_charges_e": {"Ga1": 2.06, "F2": -0.77, "F3": -0.77, "F4": -0.77, "N5": -1.33, "N16": -1.33}, "homo_lumo_gap_eV": {"r²SCAN+rVV10": 4.91, "HSE06-D3(BJ)": 5.79}, "positions_Å": "Ga1 11.47 8.90 9.03; F2 11.15 9.13 7.28; F3 10.98 7.51 10.04; F4 12.37 10.19 9.86; N5 13.24 7.88 8.53; C6 13.79 7.03 9.41; C7 15.00 6.41 9.17; C8 15.68 6.70 7.99; C9 15.11 7.58 7.09; C10 13.89 8.16 7.40; H11 13.20 6.84 10.30; H12 15.41 5.72 9.90; H13 16.63 6.23 7.78; H14 15.60 7.83 6.16; H15 13.39 8.85 6.73; N16 9.63 9.83 9.46; C17 9.02 9.60 10.63; C18 7.86 10.26 11.00; C19 7.32 11.19 10.12; C20 7.95 11.42 8.91; C21 9.10 10.72 8.61; H22 9.49 8.85 11.25; H23 7.40 10.05 11.95; H24 6.41 11.72 10.38; H25 7.55 12.14 8.20; H26 9.64 10.85 7.68"}, {"state": "GaF₃", "formula": "GaF₃", "bonded_neighbours_Å": {"Ga1": "F4 1.72, F2 1.72, F3 1.72"}, "bader_charges_e": {"Ga1": 2.07, "F4": -0.69}}, {"state": "the surface without its Ga atom and 3 F, with its other metal atoms free to change sites", "formula": "Ga₄₇F₁₄₁", "other_starts_relaxed_by_dft_lie_higher_by_eV": [0.74, 0.94, 0.95, 1.15, 1.26], "bonded_neighbours_Å": {"F172": "Ga45 1.95, Ga44 1.96", "Ga45": "F95 1.85, F170 1.86, F169 1.90, F172 1.95, F97 1.98, F96 1.99", "F169": "Ga45 1.90, Ga47 1.97", "F170": "Ga45 1.86, Ga40 1.89", "F95": "Ga45 1.85, Ga15 1.92", "Ga15": "F174 1.71, F179 1.89, F99 1.90, F177 1.91, F95 1.92", "Ga31": "F139 1.72, F138 1.84, F137 1.90, F166 1.91, F127 2.01", "Ga16": "F102 1.85, F101 1.87, F100 1.89, F177 1.90, F99 1.91, F98 1.93"}, "gap_eV": {"r²SCAN+rVV10": 4.44, "HSE06-D3(BJ)": 5.98}, "dipole_e_Å": 0.3}]}, "run_times": ["r²SCAN+rVV10 relaxation in our DFT code, with the learned potential PET-MAD choosing the steps, 19 runs (188 to 214 atoms): 59 to 1,278 s each on 16 vCPUs (AMD EPYC, AMD EPYC 9755, Intel Xeon).", "r²SCAN+rVV10 single point in our DFT code, with a search for lower electronic states, 19 runs (188 to 214 atoms): 98 to 807 s each on 16 vCPUs (AMD EPYC, AMD EPYC 9755, AMD EPYC 9R45, Intel Xeon, Intel Xeon 6975P-C).", "search for low forms with the learned potential PET-MAD and D3(BJ), 7 runs (188 to 214 atoms): 2,032 to 9,165 s each on 16 vCPUs (AMD EPYC, Intel Xeon).", "search for low forms with the learned potential PET-MAD and D3(BJ) (192 atoms): 2,441 s on 32 vCPUs (Intel Xeon).", "rev-vdW-DF2 single point in our DFT code, with a search for lower electronic states, 5 runs (188 to 214 atoms): 71 to 220 s each on 16 vCPUs (AMD EPYC, AMD EPYC 9755).", "RPBE single point in our DFT code, with a search for lower electronic states, 5 runs (188 to 214 atoms): 50 to 176 s each on 16 vCPUs (AMD EPYC, AMD EPYC 9755, Intel Xeon 6975P-C).", "HSE06-D3(BJ) single point in our DFT code, with a search for lower electronic states, 2 runs (188 to 192 atoms): 20 to 21 s each on one H200.", "ωB97M-V single point in our DFT code, with a search for lower electronic states (192 atoms): 58 s on one H200.", "HSE06-D3(BJ) single point in our DFT code, with a search for lower electronic states (203 atoms): 2,419 s on 16 vCPUs (Intel Xeon).", "a run of our DFT code that needed more memory (203 atoms): 1,664 s on 16 vCPUs (Intel Xeon).", "ωB97M-V single point in our DFT code, with a search for lower electronic states, 4 runs (188 to 214 atoms): 59 to 79 s each on one H100.", "HSE06-D3(BJ) single point in our DFT code, with a search for lower electronic states, 2 runs (188 to 214 atoms): 21 to 27 s each on one H100.", "search for a molecule's low forms with the learned potential OrbMol-v2, 3 runs (4 to 26 atoms): 16 to 123 s each on 8 vCPUs (AMD EPYC, Intel Xeon).", "r²SCAN+rVV10 relaxation of a molecule in our DFT code, with the learned potential OrbMol-v2 choosing the steps, 3 runs (4 to 26 atoms): 16 to 208 s each on 16 vCPUs (AMD EPYC).", "r²SCAN+rVV10 single point of a molecule in our DFT code, with a search for lower electronic states, 2 runs (4 to 11 atoms): 29 to 74 s each on 8 vCPUs (AMD EPYC).", "rev-vdW-DF2 single point of a molecule in our DFT code, with a search for lower electronic states, 2 runs (4 to 11 atoms): 20 to 30 s each on 8 vCPUs (AMD EPYC).", "RPBE single point of a molecule in our DFT code, with a search for lower electronic states, 2 runs (4 to 11 atoms): 10 to 16 s each on 8 vCPUs (AMD EPYC).", "HSE06-D3(BJ) single point of a molecule in our DFT code, with a search for lower electronic states, 2 runs (4 to 11 atoms): 23 to 37 s each on 8 vCPUs (AMD EPYC).", "ωB97M-V single point of a molecule in our DFT code, with a search for lower electronic states, 2 runs (4 to 11 atoms): 61 to 92 s each on 8 vCPUs (AMD EPYC).", "r²SCAN+rVV10 single point of a molecule in our DFT code, with a search for lower electronic states (26 atoms): 77 s on 16 vCPUs (AMD EPYC).", "rev-vdW-DF2 single point of a molecule in our DFT code, with a search for lower electronic states (26 atoms): 113 s on 16 vCPUs (Intel Xeon).", "RPBE single point of a molecule in our DFT code, with a search for lower electronic states (26 atoms): 23 s on 16 vCPUs (AMD EPYC).", "HSE06-D3(BJ) single point of a molecule in our DFT code, with a search for lower electronic states (26 atoms): 109 s on 16 vCPUs (Intel Xeon).", "ωB97M-V single point of a molecule in our DFT code, with a search for lower electronic states (26 atoms): 319 s on 16 vCPUs (Intel Xeon).", "r²SCAN+rVV10 single point of the bulk crystal in our DFT code, with a search for lower electronic states (8 atoms): 5 s on 16 vCPUs (AMD EPYC).", "rev-vdW-DF2 single point of the bulk crystal in our DFT code, with a search for lower electronic states (8 atoms): 5 s on 16 vCPUs (AMD EPYC).", "RPBE single point of the bulk crystal in our DFT code, with a search for lower electronic states (8 atoms): 4 s on 16 vCPUs (AMD EPYC).", "HSE06-D3(BJ) single point of the bulk crystal in our DFT code, with a search for lower electronic states (8 atoms): 56 s on 16 vCPUs (AMD EPYC).", "ωB97M-V single point of the bulk crystal in our DFT code, with a search for lower electronic states (8 atoms): 18 s on one H200."]}